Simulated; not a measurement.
{"material": "amorphous Al₆₂Hf₃₈ oxide", "family": "amorphous high-κ oxides", "design": {"base": "Al", "second": "Hf", "second_percent": 38, "third": null, "third_percent": 0, "fourth": null, "fourth_percent": 0, "nitrogen": 0}, "nominal_atomic_percent": {"Al": 23.05, "Hf": 14.13, "O": 62.83}, "method": "One cell of this glass, which learned potentials quenched from the melt and DFT then relaxed. One cell's values scatter about the glass's. Springs kept the hot anions from pairing. So fast a quench leaves more disorder than a real glass has, and the composition may really crystallise or unmix. VASP then calculated the cells in r²SCAN+rVV10 at one k-point, without spin. A cell counts as relaxed if no force is over 0.15 eV/Å. A learned potential proposes how the ions follow a strain or a field, and directions in which it slides are pinned. That can leave one cell's modulus a fifth too high. The moduli are Voigt's averages, an upper bound. Neighbours are counted within 1.32 times the cation's usual distance to its three nearest anions, and their means are over the cations. The mean bond length averages each kind of bond's median. The formation energy is from the elements' crystals and molecules, whose runs had their own cutoff and k-meshes, with no correction. The electrons' responses are plain r²SCAN's. The spectrum is of independent electrons on a finer mesh, with the empty bands raised by HSE06's shift. Tauc's line is fitted where α is 30,000 to 200,000 per cm, and no gap is given where it ends well below the cells' lowest transitions. The index is at 633 nm, from ε∞ in a finite field, with that spectrum's dispersion.", "check_against_measurements": {"summary": "Against measurements on dense films and bulk glasses of oxides and oxynitrides, this method's mean error, and its root-mean-square error in a change, were: density 1% low and 5% (45 cases); Young's modulus 18% low and 21% (29 cases); index 1% high and 3% (34 cases); dielectric constant κ 3% low and 37% (76 cases); Tauc gap 13% low and 23% (31 cases, and 1 with no value). Over amorphous materials of all sorts, they were 1% high and 2% for 50 bond lengths, and 1% high and 13% for 53 coordination numbers. No formation energy or thermal conductivity was compared.", "properties": {"density": {"bar": "met", "least_change_taken_as_resolved": "12%"}, "Young's modulus": {"bar": "missed, with an error in a change of 21% (23% among films), against a bar of 11% and 64% for predicting no change", "least_change_taken_as_resolved": "26%"}, "refractive index": {"bar": "missed, with an error in a change of 4.1% among films, against a bar of 3.5% and 19% for predicting no change", "least_change_taken_as_resolved": "7%"}, "dielectric constant κ": {"bar": "missed, with an error in a change of 37% (45% among films), against a bar of 15% and 90% for predicting no change", "least_change_taken_as_resolved": "57%"}, "Tauc gap": {"bar": "missed, with an error in a change of 23%, against a bar of 9% and 39% for predicting no change", "least_change_taken_as_resolved": "26%"}, "mean bond length": {"bar": "missed, with an error in a change of 2.7% among films, against a bar of 2% and 22% for predicting no change", "least_change_taken_as_resolved": "4%"}, "mean coordination number": {"bar": "missed, with an error in a change of 13% (15% among films), against a bar of 10% and 69% for predicting no change", "least_change_taken_as_resolved": "17%"}}}, "atoms_in_the_cell": {"Al": 22, "Hf": 14, "O": 61}, "density_g_per_cm3": 6.089, "youngs_modulus_gpa": 164.871, "mean_coordination": 5.194, "mean_bond_length_angstrom": 1.943, "formation_energy_ev_per_atom": -3.426, "static_dielectric_constant": 11.519, "refractive_index": 1.866, "tauc_gap_ev": 5.606, "bulk_modulus_gpa": 136.534, "shear_modulus_gpa": 63.473, "electronic_dielectric_constant": 3.407, "hse06_gap_between_levels_at_gamma_ev": 5.486, "failures": [], "structure_from_the_learned_potential": {"cubic_cell_side_angstrom": 10.379, "positions_angstrom": {"Al": [[3.42, 0.288, 6.735], [8.197, 7.211, 10.023], [7.026, 4.805, 0.444], [4.01, 2.919, 5.583], [8.371, 8.966, 2.071], [3.658, 7.189, 2.13], [3.162, 5.866, 6.747], [8.93, 5.324, 7.588], [1.277, 1.775, 5.188], [9.196, 3.717, 4.865], [1.66, 5.22, 2.053], [9.823, 3.466, 1.846], [3.014, 5.917, 9.6], [5.507, 3.401, 8.793], [0.563, 6.55, 5.235], [9.625, 9.427, 4.475], [6.11, 3.534, 3.125], [8.023, 1.471, 3.484], [0.595, 6.874, 8.389], [3.976, 4.357, 1.066], [2.338, 2.185, 2.651], [0.808, 7.755, 1.122]], "Hf": [[8.399, 6.166, 3.094], [6.485, 10.362, 9.95], [5.846, 7.228, 8.111], [8.71, 2.327, 9.11], [9.283, 9.649, 7.876], [2.263, 9.259, 4.007], [3.32, 1.376, 10.087], [6.487, 4.923, 5.754], [5.382, 8.01, 5.011], [6.69, 0.459, 6.158], [3.394, 8.761, 9.719], [0.122, 0.556, 0.456], [1.363, 3.412, 7.607], [5.217, 10.371, 2.632]], "O": [[9.855, 5.4, 4.318], [3.33, 0.428, 3.147], [10.234, 6.236, 6.804], [8.27, 0.8, 0.13], [3.734, 7.057, 8.303], [9.947, 9.022, 1.034], [1.106, 3.661, 2.481], [4.454, 8.33, 3.198], [8.869, 0.027, 3.086], [7.354, 6.195, 7.261], [6.172, 9.838, 4.37], [9.902, 2.6, 0.348], [3.45, 9.251, 5.622], [2.318, 4.905, 0.464], [1.108, 1.161, 1.965], [0.229, 3.021, 5.767], [0.462, 8.56, 7.885], [2.286, 6.455, 5.385], [3.581, 10.298, 8.401], [6.731, 6.241, 9.808], [7.662, 1.798, 5.16], [8.296, 4.204, 6.306], [3.065, 4.055, 6.59], [4.474, 10.206, 0.672], [2.122, 1.494, 6.696], [0.298, 6.311, 1.956], [3.366, 5.519, 2.574], [2.658, 2.525, 4.361], [7.489, 4.35, 3.922], [6.652, 6.637, 4.326], [6.11, 8.783, 6.736], [7.148, 3.599, 9.525], [8.72, 9.793, 5.978], [1.622, 7.397, 9.918], [0.797, 0.226, 4.557], [4.438, 4.549, 9.647], [1.87, 5.49, 8.177], [3.576, 2.622, 1.422], [5.244, 1.763, 9.482], [5.455, 8.763, 9.306], [8.07, 7.291, 1.38], [4.766, 1.305, 6.114], [5.605, 3.686, 7.096], [8.473, 4.659, 1.495], [0.572, 8.213, 4.628], [10.15, 0.889, 8.664], [7.969, 8.735, 9.145], [5.096, 3.798, 4.511], [8.71, 8.083, 3.617], [2.115, 2.574, 9.182], [4.011, 7.083, 0.448], [4.909, 6.355, 6.285], [9.257, 2.699, 3.324], [9.44, 6.329, 9.17], [6.778, 9.6, 1.498], [6.394, 1.8, 2.742], [7.429, 0.835, 8.056], [5.73, 4.405, 1.623], [9.832, 3.827, 8.285], [1.947, 10.166, 10.284], [2.162, 8.189, 2.197]]}}, "structure_relaxed_by_dft": {"cubic_cell_side_angstrom": 10.352, "positions_angstrom": {"Al": [[3.406, 0.293, 6.778], [8.187, 7.199, 9.987], [7.015, 4.814, 0.427], [4.038, 2.942, 5.613], [8.316, 8.959, 2.042], [3.651, 7.184, 2.138], [3.157, 5.873, 6.738], [8.904, 5.277, 7.583], [1.279, 1.762, 5.161], [9.157, 3.698, 4.845], [1.67, 5.182, 2.092], [9.807, 3.495, 1.825], [3.002, 5.877, 9.594], [5.432, 3.353, 8.799], [0.559, 6.537, 5.233], [9.61, 9.44, 4.418], [6.082, 3.544, 3.098], [8.001, 1.487, 3.436], [0.593, 6.82, 8.378], [4.009, 4.386, 1.089], [2.433, 2.21, 2.673], [0.8, 7.721, 1.117]], "Hf": [[8.378, 6.164, 3.088], [6.386, 0.022, 9.923], [5.847, 7.213, 8.103], [8.641, 2.313, 9.09], [9.24, 9.602, 7.817], [2.289, 9.17, 4.049], [3.156, 1.329, 10.244], [6.472, 4.899, 5.745], [5.387, 7.995, 5.023], [6.662, 0.479, 6.124], [3.361, 8.717, 9.671], [0.092, 0.524, 0.381], [1.359, 3.391, 7.58], [5.176, 0.019, 2.636]], "O": [[9.825, 5.397, 4.319], [3.294, 0.426, 3.203], [10.234, 6.149, 6.796], [8.214, 0.77, 0.118], [3.72, 7.032, 8.273], [9.913, 8.989, 1.034], [1.115, 3.611, 2.511], [4.403, 8.321, 3.24], [8.869, 0.062, 3.007], [7.35, 6.172, 7.235], [6.153, 9.828, 4.354], [9.83, 2.552, 0.378], [3.464, 9.221, 5.678], [2.327, 4.864, 0.503], [1.569, 1.296, 1.447], [0.214, 2.996, 5.739], [0.425, 8.493, 7.831], [2.295, 6.506, 5.368], [3.611, 10.315, 8.444], [6.721, 6.238, 9.77], [7.633, 1.813, 5.114], [8.264, 4.157, 6.309], [3.035, 4.068, 6.558], [4.364, 10.119, 0.719], [2.06, 1.438, 6.69], [0.301, 6.275, 1.97], [3.366, 5.519, 2.607], [2.676, 2.535, 4.392], [7.478, 4.34, 3.911], [6.652, 6.624, 4.33], [6.145, 8.773, 6.726], [7.1, 3.593, 9.495], [8.704, 9.822, 5.92], [1.602, 7.323, 9.896], [0.81, 0.264, 4.386], [4.438, 4.572, 9.631], [1.872, 5.457, 8.17], [3.737, 2.673, 1.538], [5.175, 1.764, 9.578], [5.441, 8.738, 9.296], [8.029, 7.281, 1.367], [4.738, 1.305, 6.115], [5.539, 3.644, 7.082], [8.465, 4.672, 1.47], [0.555, 8.222, 4.667], [10.097, 0.854, 8.662], [7.952, 8.691, 9.082], [5.094, 3.795, 4.5], [8.683, 8.095, 3.591], [2.186, 2.569, 9.121], [3.992, 7.046, 0.459], [4.91, 6.339, 6.278], [9.243, 2.703, 3.286], [9.412, 6.277, 9.155], [6.714, 9.588, 1.497], [6.373, 1.811, 2.715], [7.377, 0.853, 8.033], [5.753, 4.489, 1.637], [9.808, 3.784, 8.289], [1.817, 9.987, 10.092], [2.142, 8.173, 2.2]]}}, "run_times": ["melt and quench on the learned potential PET-MAD-S 1.6 (with VASP's single points, to correct its pressure), 2 runs (97 atoms): 5,755 to 5,774 s each on 4 vCPUs (Intel Xeon).", "r²SCAN+rVV10 relaxation in VASP, 6 runs (97 to 102 atoms): 198 to 741 s each on 16 vCPUs (AMD EPYC, Intel Xeon).", "r²SCAN response to a field in VASP, 4 runs (97 to 102 atoms): 584 to 1,551 s each on 16 vCPUs (AMD EPYC, Intel Xeon).", "r²SCAN+rVV10 force constants in VASP, 4 runs (97 to 102 atoms): 416 to 525 s each on 16 vCPUs (AMD EPYC, Intel Xeon).", "r²SCAN+rVV10 elastic constants in VASP, 6 runs (97 to 102 atoms): 603 to 1,373 s each on 16 vCPUs (AMD EPYC, Intel Xeon).", "HSE06 levels in VASP, 4 runs (97 to 102 atoms): 119 to 205 s each on 16 vCPUs (AMD EPYC).", "r²SCAN optical spectrum in VASP, 4 runs (97 to 102 atoms): 352 to 506 s each on 16 vCPUs (AMD EPYC, Intel Xeon).", "melt and quench on the learned potential PET-MAD-S 1.6, 4 runs (97 to 102 atoms): 4,999 to 9,044 s each on 4 vCPUs (AMD EPYC)."]}